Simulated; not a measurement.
{"formula": "ScCuGa", "space_group": "P6_3/mmc", "property": "orbital make-up of the electronic states", "method": {"name": "r²SCAN, with Löwdin's projections of the states", "program": "our DFT code", "known_error": "In our tests on 61 crystals, our DFT code and VASP agreed within 0.05 eV on a centre and 1 point on a share nine times in ten, but another choice of orbitals often changes a share by 10 to 60% of itself, and typically moves a centre by 0.1 eV, or by 0.3 for an early metal's d and 0.7 for a metal's p."}, "notes": ["Our DFT code projects the states on free atoms' orbitals, made orthogonal by Löwdin's method, and our own script averages over energy, so counts and shares are approximate.", "A shell's centre is the mean energy of the middle 80% of its filled states, over all its element's atoms, and its marks are the means around their 10% and 90% points. Its count includes its share of the bonds, so a formally empty shell has one too.", "Energies are from the Fermi level, and states are counted down to −12 eV, or −17 for Sc 3d, Ga 4s and Ga 4p. A shell may have gaps between its marks, so its centre is a mean and needn't be a level. Weight in a distant band can pull a mark far out, and the centre too.", "Densities of states are of both spins, and are converged to about 5%, except beside narrow peaks and in dips. Those at the Fermi level are averaged over about 0.1 eV, so beside a steep edge they take in its tail.", "The rest of the states lies in shells that aren't named, such as most elements' outer s, or in no orbital, as between the atoms. Most metals' empty p shells aren't projected on, so their neighbours' counts and shares take in part of that weight.", "The d shell of Sc is wide enough to take in part of the neighbours' states, so its weight in the filled states and at the Fermi level can be too high."], "values": {"filled_shells": {"Sc 3d": {"electrons_per_atom": 1.8, "centre_eV": -2.06, "lower_mark_eV": -5.7, "upper_mark_eV": -0.3}, "Cu 3d": {"electrons_per_atom": 9.7, "centre_eV": -3.45, "lower_mark_eV": -4.1, "upper_mark_eV": -2.7}, "Ga 4s": {"electrons_per_atom": 1.3, "centre_eV": -6.74, "lower_mark_eV": -8.4, "upper_mark_eV": -2.6}, "Ga 4p": {"electrons_per_atom": 2.8, "centre_eV": -2.49, "lower_mark_eV": -5.3, "upper_mark_eV": -0.6}}, "states_at_the_fermi_level_per_eV_per_atom": 0.45, "mean_states_per_eV_per_atom_in_ranges_from_the_fermi_level": {"−1.5 to 0 eV": 0.55, "−0.3 to 0 eV": 0.42, "0 to 0.3 eV": 0.61, "0 to 1.5 eV": 0.53}, "shares_at_the_fermi_level_percent": {"Sc 3d": 53, "Ga 4p": 29, "Cu 3d": 10, "Ga 4s": 1, "the rest": 8}, "states_at_the_fermi_level_per_eV_per_atom_of_its_element": {"Sc 3d": 0.72, "Cu 3d": 0.13, "Ga 4s": 0.01, "Ga 4p": 0.39}}, "structure": {"cell": {"a": 4.219, "c": 6.369}, "sites": [["Sc", "2a", 0, 0, 0], ["Cu", "2c", "1/3", "2/3", 0.25], ["Ga", "2d", "1/3", "2/3", 0.75]], "relaxed_in": "r²SCAN", "starting_structure": "a calculated one from the Alexandria database"}, "ground_state": {"method": "r²SCAN", "program": "our DFT code", "energy_above_hull_meV_per_atom": 20, "magnetic_order": "none"}, "notes_on_the_results": {"notes": ["Within 1.5 eV of the Fermi level the density of states, per eV and atom and averaged over about 0.1 eV, is highest (1.00) at +0.35 eV. It stays above half of that from +0.08 to +0.58 eV. Within 1.5 eV of the Fermi level it is lowest (0.32) at +1.45 eV.", "The remaining notes are on the crystal's structure and ground state.", "The crystal lies 20 meV per atom above another structure of this formula, one from Alexandria in space group Imm2."]}, "run_times": {"this_property": ["Our DFT code, r²SCAN single point with density of states (6 atoms, 600 k-points, 3,564-point k-mesh for the density of states): 31 s on 4 vCPUs (Intel Xeon)."]}}